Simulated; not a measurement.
{"material": "amorphous SiO₂/largely crystalline HfO₂ with an oxide layer of 75% Li and 25% Eu", "family": "dipole layers between amorphous silica and largely crystalline hafnia", "design": {"dopant": "Li", "codopant": "Eu", "share": 25}, "added_cations_1e14_per_cm2": {"Eu": 1.81, "Li": 5.44}, "method": "Learned potentials made this structure. NEP89 quenched the two films, and PET-MAD relaxed them, and then, with every mass set to 25 u, melted the middle of the stack at 5000 K, held it at 3200 K for 4.5 ps, cooled it to 1400 K in 9 ps and then to 100 K, and relaxed it. r²SCAN in VASP at 420 eV (PAW, Γ point, dipole correction) then relaxed it for up to 12 steps, towards 0.12 eV/Å. Atoms tagged 0 stayed where the potentials put them, and those tagged 2 moved as one body. A threshold shift is the vacuum step of a blank, which is the same stack with a layer of HfO₂, less this stack's. The learned potential is poor for open 4f shells, so it melted Y in place of Eu, and only the DFT relaxation tells the two apart. There Eu is trivalent, with its 4f electrons held in the core, so their levels are left out of the gap. Our DFT code has no PAW file of Eu, Gd or Yb with 4f in the core, so VASP calculated these cells. The undoped ones are our DFT code's.", "check_against_measurements": "This method missed its check: for six elements, differences between mean shifts were 0.32 V off, where 0.25 was allowed and predicting no change gives 0.44. That supports a large change's direction, and not its size. The other quantities are unchecked. No measured shift was compared for Eu. No measured shift was compared for Li.", "limits": "There is no silicon channel, gate metal or fixed charge, and the layer was put at the interface by hand. The potentials have no explicit long-range electrostatics. PET-MAD's energies favour large dipoles more than r²SCAN's do, so it probably exaggerates differences between layers. The slab's free faces can set its gap. The melt's height is fixed by an assumed volume for each oxide, which the added thickness mostly repeats.", "note": "This is one small glass. Its step scatters from glass to glass by 0.6 to 1.2 V, depending on the layer, so only the mean of many is a prediction. A state's shares are of its weight inside VASP's PAW spheres, and another division would give other shares.", "zero_of_the_shifts": "The blank only adds HfO₂ to HfO₂, which should shift nothing, yet its vacuum step lies 0.26 ± 0.05 V from that of the stack with no layer, for an unknown cause. So the zero of these shifts is unsure by about that much, and those from the blank were mostly more negative than the measured ones.", "threshold_shift_of_all_cells_V": {"mean": -0.708, "standard_error": 0.075, "cells": 128, "mean_from_the_stack_with_no_layer": -0.443}, "r2SCAN": {"vacuum_step_hafnia_less_silica_eV": 1.764, "slab_gap_eV": 1.807, "highest_filled_state_shares": {"O": 0.92, "Si": 0.0, "Hf": 0.05, "Li": 0.0, "Eu": 0.03}, "lowest_empty_state_shares": {"O": 0.56, "Si": 0.44, "Hf": 0.0, "Li": 0.0, "Eu": 0.0}, "threshold_shift_V": -2.56, "largest_force_left_eV_per_angstrom": 0.095, "dopants": {"Eu": {"effective_coordination_number": 4.75, "oxygen_bond_angstrom": 2.261, "share_of_its_oxygens_on_Si": 0.44, "share_of_its_oxygens_on_Hf": 0.78}, "Li": {"effective_coordination_number": 3.63, "oxygen_bond_angstrom": 2.007, "share_of_its_oxygens_on_Si": 0.24, "share_of_its_oxygens_on_Hf": 0.86}}, "Si_O_Si_bridges": 41, "oxygens_on_one_Si": 13, "O_O_bonds": 0}, "structure_from_the_learned_potentials": {"cell_angstrom": [10.5, 10.5, 28.0], "elements": "O Si O O Si O O O Si O O O Si Si O O Si O O Si Si Si O O O O O O O Si Si O O Si O Si Si O Si O O O O O O O Si O O Si O Si O Si O Si O O O Si O O O Si O O Si Si O O O O O O Hf O O Hf O Hf O Hf O O Hf O O O O O O Hf O O Hf Hf O O Hf O Hf O O O O O O Hf Hf Hf O Hf O Hf Hf O Hf O O O O Hf O O O Hf Hf O O Hf O O O Hf O O Hf O O O Hf O O O Li Li Eu Li Li O Li O O O O O Eu Li", "tags": "11101001111001111000000001101101110011010000100011111010011010010000101122212222121121212211212111112211211111222112112211221221122212111222122111111111111111", "positions_angstrom": [[6.994, 4.518, 14.531], [9.015, 8.322, 12.313], [5.997, 6.215, 9.185], [5.727, 4.44, 7.391], [2.852, 8.286, 10.959], [9.86, 3.636, 5.991], [4.069, 10.345, 7.729], [7.424, 8.279, 12.664], [2.041, 1.427, 13.785], [7.013, 3.992, 9.851], [2.868, 7.483, 12.334], [3.89, 1.062, 5.387], [5.192, 7.603, 6.175], [5.946, 1.388, 11.218], [0.615, 5.38, 10.231], [3.202, 5.75, 9.243], [1.634, 6.258, 9.353], [2.062, 2.992, 5.74], [9.553, 6.292, 6.149], [6.739, 4.906, 8.548], [4.602, 10.347, 6.184], [10.162, 10.208, 6.617], [0.714, 2.523, 7.927], [4.682, 3.587, 5.303], [3.867, 2.398, 7.646], [9.672, 9.363, 13.33], [9.623, 6.839, 12.008], [0.279, 1.008, 5.819], [9.022, 2.396, 9.351], [8.807, 8.932, 9.245], [3.622, 2.554, 6.026], [1.647, 7.759, 9.974], [5.079, 2.294, 12.225], [6.434, 9.543, 13.1], [6.201, 0.14, 6.352], [4.479, 6.776, 9.019], [8.432, 4.078, 15.232], [0.552, 1.11, 10.305], [4.22, 1.172, 8.671], [3.006, 1.306, 9.694], [7.399, 4.626, 5.415], [4.439, 8.884, 5.477], [8.222, 4.952, 7.862], [5.248, 6.187, 5.38], [5.551, 1.324, 9.605], [1.017, 6.368, 7.856], [5.783, 4.693, 5.798], [9.318, 7.638, 8.484], [2.461, 2.822, 14.466], [10.362, 5.378, 11.703], [2.46, 9.826, 11.224], [2.057, 0.843, 10.878], [2.965, 0.196, 14.167], [8.778, 4.847, 6.315], [5.98, 10.328, 11.719], [7.301, 9.563, 6.854], [8.658, 9.953, 6.076], [9.22, 4.176, 11.437], [1.068, 5.13, 12.75], [10.303, 7.266, 7.24], [7.494, 2.027, 11.413], [10.142, 0.188, 8.171], [4.367, 7.405, 7.545], [8.247, 3.199, 10.555], [7.586, 9.566, 8.457], [0.325, 8.695, 6.586], [10.347, 1.604, 8.938], [0.586, 2.57, 6.312], [7.223, 0.243, 13.912], [6.732, 8.081, 6.452], [9.026, 9.087, 10.766], [4.235, 7.974, 10.117], [8.757, 9.412, 20.683], [5.258, 6.69, 20.882], [1.758, 8.164, 22.268], [9.252, 6.951, 16.13], [3.5, 1.768, 22.692], [0.004, 0.327, 21.162], [5.251, 4.16, 20.685], [0.004, 5.576, 21.169], [9.744, 4.544, 14.512], [5.26, 8.163, 22.272], [8.336, 2.391, 14.988], [5.085, 2.496, 15.869], [7.006, 0.326, 21.169], [3.89, 7.988, 18.215], [7.004, 1.765, 22.697], [3.588, 7.452, 15.254], [0.008, 9.459, 22.635], [1.756, 6.689, 20.88], [5.31, 8.865, 13.999], [3.485, 3.712, 16.07], [1.754, 1.44, 20.876], [4.63, 5.263, 16.708], [8.752, 2.912, 22.273], [9.206, 0.571, 14.477], [0.301, 0.116, 18.99], [6.528, 7.851, 18.828], [8.914, 0.077, 18.311], [0.256, 2.998, 18.529], [1.752, 2.911, 22.269], [7.011, 9.459, 22.645], [9.565, 10.321, 16.228], [1.125, 7.59, 17.832], [3.507, 7.02, 22.692], [1.814, 5.094, 16.444], [3.389, 5.521, 19.064], [5.236, 6.236, 18.375], [2.129, 9.134, 18.586], [2.349, 6.416, 13.894], [0.004, 1.765, 22.693], [3.506, 5.576, 21.167], [8.757, 6.69, 20.881], [3.792, 9.449, 15.47], [1.603, 4.561, 18.414], [8.754, 1.442, 20.88], [0.061, 8.382, 16.351], [2.078, 9.678, 16.632], [3.51, 9.462, 22.643], [0.009, 7.017, 22.696], [2.772, 3.016, 17.766], [8.185, 6.801, 17.82], [5.263, 9.41, 20.687], [5.256, 1.438, 20.883], [6.969, 0.128, 19.035], [8.759, 8.163, 22.27], [7.005, 5.575, 21.17], [7.075, 5.333, 18.987], [0.432, 1.376, 13.963], [3.505, 0.326, 21.166], [6.995, 4.208, 22.646], [1.762, 9.411, 20.682], [8.461, 4.518, 16.819], [5.252, 2.914, 22.271], [3.562, 0.038, 19.068], [10.202, 5.457, 18.94], [5.368, 9.46, 18.572], [8.746, 4.162, 20.688], [7.009, 7.016, 22.697], [1.752, 4.16, 20.686], [8.934, 3.685, 18.603], [10.497, 4.208, 22.642], [3.501, 4.211, 22.643], [8.231, 1.961, 17.895], [6.207, 1.732, 17.346], [2.724, 6.781, 16.888], [5.558, 6.297, 14.908], [0.643, 3.609, 13.982], [0.049, 5.699, 15.659], [9.04, 8.612, 17.99], [1.633, 1.699, 18.673], [2.247, 1.772, 12.172], [5.198, 10.112, 16.679], [0.955, 7.405, 14.846], [6.554, 6.816, 16.677], [3.845, 5.01, 14.087], [6.238, 2.427, 14.159], [3.511, 3.464, 12.806]]}, "structure_after_r2SCAN": {"cell_angstrom": [10.5, 10.5, 28.0], "elements": "O Si O O Si O O O Si O O O Si Si O O Si O O Si Si Si O O O O O O O Si Si O O Si O Si Si O Si O O O O O O O Si O O Si O Si O Si O Si O O O Si O O O Si O O Si Si O O O O O O Hf O O Hf O Hf O Hf O O Hf O O O O O O Hf O O Hf Hf O O Hf O Hf O O O O O O Hf Hf Hf O Hf O Hf Hf O Hf O O O O Hf O O O Hf Hf O O Hf O O O Hf O O Hf O O O Hf O O O Li Li Eu Li Li O Li O O O O O Eu Li", "tags": "11101001111001111000000001101101110011010000100011111010011010010000101122212222121121212211212111112211211111222112112211221221122212111222122111111111111111", "positions_angstrom": [[6.937, 4.19, 14.383], [8.982, 8.087, 12.275], [6.011, 6.227, 9.167], [5.727, 4.44, 7.391], [2.806, 8.192, 10.986], [9.86, 3.636, 5.991], [4.069, 10.345, 7.729], [7.37, 8.026, 12.506], [1.98, 1.172, 13.746], [6.974, 3.936, 9.811], [2.808, 7.33, 12.315], [3.89, 1.062, 5.387], [5.192, 7.603, 6.175], [5.95, 1.212, 11.14], [0.62, 5.225, 10.14], [3.22, 5.714, 9.194], [1.637, 6.173, 9.343], [2.062, 2.992, 5.74], [9.553, 6.292, 6.149], [6.739, 4.906, 8.548], [4.602, 10.347, 6.184], [10.162, 10.208, 6.617], [0.714, 2.523, 7.927], [4.682, 3.587, 5.303], [3.867, 2.398, 7.646], [9.63, 9.043, 13.365], [9.598, 6.638, 11.88], [0.279, 1.008, 5.819], [8.967, 2.335, 9.251], [8.771, 8.894, 9.274], [3.622, 2.554, 6.026], [1.615, 7.656, 9.99], [5.025, 2.072, 12.116], [6.377, 9.291, 12.95], [6.201, 0.14, 6.352], [4.479, 6.776, 9.019], [8.387, 3.783, 15.068], [0.553, 1.109, 10.291], [4.22, 1.172, 8.671], [3.015, 1.283, 9.697], [7.399, 4.626, 5.415], [4.439, 8.884, 5.477], [8.222, 4.952, 7.862], [5.248, 6.187, 5.38], [5.591, 1.254, 9.516], [1.017, 6.368, 7.856], [5.783, 4.693, 5.798], [9.318, 7.638, 8.484], [2.355, 2.543, 14.476], [10.356, 5.184, 11.62], [2.404, 9.742, 11.164], [2.051, 0.774, 10.856], [2.941, -0.053, 14.036], [8.778, 4.847, 6.315], [6.0, 10.13, 11.561], [7.301, 9.563, 6.854], [8.658, 9.953, 6.076], [9.204, 4.018, 11.336], [1.068, 4.882, 12.629], [10.303, 7.266, 7.24], [7.478, 1.878, 11.313], [10.142, 0.188, 8.171], [4.367, 7.405, 7.545], [8.19, 3.086, 10.49], [7.586, 9.566, 8.457], [0.325, 8.695, 6.586], [10.347, 1.604, 8.938], [0.586, 2.57, 6.312], [7.196, -0.06, 13.793], [6.732, 8.081, 6.452], [9.03, 8.994, 10.788], [4.205, 7.938, 10.131], [8.64, 9.02, 20.504], [5.141, 6.298, 20.703], [1.642, 7.772, 22.089], [9.143, 6.628, 15.997], [3.383, 1.376, 22.513], [-0.112, -0.065, 20.983], [5.134, 3.768, 20.506], [-0.112, 5.184, 20.99], [9.669, 4.285, 14.31], [5.143, 7.771, 22.093], [8.308, 2.102, 14.843], [4.988, 2.187, 15.91], [6.889, -0.066, 20.99], [3.774, 7.638, 18.057], [6.887, 1.373, 22.518], [3.515, 7.162, 15.135], [-0.109, 9.067, 22.456], [1.639, 6.297, 20.701], [5.205, 8.637, 13.798], [3.393, 3.41, 16.04], [1.638, 1.048, 20.697], [4.535, 4.972, 16.551], [8.635, 2.52, 22.094], [9.147, 0.303, 14.406], [0.198, -0.269, 18.816], [6.417, 7.49, 18.677], [8.792, -0.26, 18.191], [0.126, 2.649, 18.357], [1.635, 2.519, 22.09], [6.894, 9.067, 22.466], [9.476, 10.047, 16.13], [0.985, 7.288, 17.666], [3.39, 6.628, 22.513], [1.733, 4.767, 16.336], [3.281, 5.167, 18.895], [5.14, 5.886, 18.237], [1.998, 8.807, 18.433], [2.303, 6.147, 13.827], [-0.113, 1.373, 22.514], [3.389, 5.184, 20.988], [8.64, 6.298, 20.702], [3.675, 9.142, 15.351], [1.476, 4.202, 18.304], [8.638, 1.05, 20.701], [-0.074, 8.071, 16.201], [1.97, 9.35, 16.458], [3.393, 9.07, 22.464], [-0.108, 6.625, 22.517], [2.664, 2.68, 17.684], [8.095, 6.474, 17.705], [5.146, 9.018, 20.508], [5.139, 1.046, 20.704], [6.831, -0.231, 18.855], [8.642, 7.771, 22.091], [6.888, 5.183, 20.991], [6.979, 4.968, 18.819], [0.371, 1.049, 13.826], [3.388, -0.066, 20.987], [6.878, 3.816, 22.467], [1.645, 9.019, 20.503], [8.42, 4.183, 16.652], [5.135, 2.522, 22.092], [3.448, -0.333, 18.893], [10.087, 5.112, 18.774], [5.243, 9.086, 18.422], [8.629, 3.77, 20.509], [6.893, 6.624, 22.518], [1.635, 3.768, 20.507], [8.814, 3.34, 18.439], [10.381, 3.816, 22.464], [3.384, 3.819, 22.464], [8.105, 1.622, 17.758], [6.096, 1.366, 17.4], [2.646, 6.447, 16.823], [5.526, 6.022, 14.728], [0.617, 3.356, 13.876], [-0.02, 5.386, 15.564], [8.9, 8.3, 17.805], [1.508, 1.346, 18.545], [2.227, 1.662, 12.167], [5.101, 9.744, 16.52], [0.856, 7.061, 14.732], [6.482, 6.453, 16.56], [3.762, 4.713, 13.944], [6.106, 2.092, 14.154], [3.425, 3.239, 12.722]]}, "run_times": ["melt and quench of 2 cells with the learned potential PET-MAD, 64 runs (158 atoms): 2,385 to 8,023 s each on 4 vCPUs (AMD EPYC, Intel Xeon).", "r²SCAN relaxation in VASP, 128 runs (158 atoms): 841 to 3,343 s each on 16 vCPUs (AMD EPYC, Intel Xeon).", "HSE06 single point in VASP, 4 runs (158 atoms): 1,158 to 1,667 s each on 16 vCPUs (AMD EPYC, Intel Xeon)."]}